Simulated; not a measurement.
{"formula": "RbMgInF6", "space_group": "Imma", "property": "Bader charges", "method": {"name": "r²SCAN, with Bader's analysis of the density", "program": "our DFT code", "known_error": "In our tests on over 100 crystals, our DFT code's and VASP's mean charges of an element differed by 0.01 e in the median, and by about 0.3 e at most, in perchlorates, where our DFT code's match a calculation with all the electrons."}, "notes": ["Sites are numbered by element in the order of the structure's list, and are given only where an element's atoms differ by 0.05 e or more.", "A Bader charge is not an oxidation state: in a salt it's usually smaller, and in an alloy it also counts how the atoms share the space.", "Our own script averages the atoms' charges, and gives any maximum of the density on a bond between two like atoms of a non-metal or metalloid to those atoms.", "The remaining notes are on the crystal's structure and ground state.", "The gap of a halide in r²SCAN is typically 25 to 35% too narrow, by our tests."], "values": {"mean_charges_e": {"Rb": 0.94, "Mg": 1.79, "In": 2.2, "F": -0.82}, "charges_of_unlike_sites_e": {"F1": -0.89, "F2": -0.78, "F3": -0.82}, "mean_basin_volumes_Å3": {"Rb": 29.8, "Mg": 4.4, "In": 11.1, "F": 16.2}}, "structure": {"cell": {"a": 7.344, "b": 7.698, "c": 10.596}, "sites": [["Rb", "4e", 0, 0.25, 0.5677], ["Mg", "4c", 0.25, 0.25, 0.25], ["In", "4a", 0, 0, 0], ["F", "4e", 0, 0.25, 0.2996], ["F", "4e", 0, 0.25, 0.9178], ["F", "16j", 0.2104, 0.0666, 0.119]], "relaxed_in": "r²SCAN", "starting_structure": "a calculated one from the Alexandria database"}, "ground_state": {"method": "r²SCAN", "program": "our DFT code", "energy_above_hull_meV_per_atom": 17, "magnetic_order": "none"}, "notes_on_the_results": {"notes": ["The basins leave out 5% of the cell, where the density is under 0.001 electrons per bohr³."]}, "run_times": {"this_property": ["Our DFT code, r²SCAN single point with Bader charges (18 atoms, 5×5×5 k-mesh): 23 s on 4 vCPUs (Intel Xeon)."]}}